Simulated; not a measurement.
{"formula": "FeGeO", "space_group": "Amm2", "property": "orbital make-up of the electronic states", "method": {"name": "r²SCAN, with Löwdin's projections of the states", "program": "our DFT code", "known_error": "In our tests on 61 crystals, our DFT code and VASP agreed within 0.05 eV on a centre and 1 point on a share nine times in ten, but another choice of orbitals often changes a share by 10 to 60% of itself, and typically moves a centre by 0.1 eV, or by 0.3 for an early metal's d and 0.7 for a metal's p."}, "notes": ["Our DFT code projects the states on free atoms' orbitals, made orthogonal by Löwdin's method, and our own script averages over energy, so counts and shares are approximate.", "A shell's centre is the mean energy of the middle 80% of its filled states, over all its element's atoms, and its marks are the means around their 10% and 90% points. Its count includes its share of the bonds, so a formally empty shell has one too.", "What a shell has below the lowest energy that is counted, as in the 2s bands of N, O and F, is left out, so its count can be short.", "Energies are from the Fermi level, and states are counted down to −12 eV, or −17 for Ge 4s. A shell may have gaps between its marks, so its centre is a mean and needn't be a level. Weight in a distant band can pull a mark far out, and the centre too.", "Densities of states are of both spins, and are converged to about 5%, except beside narrow peaks and in dips. Those at the Fermi level are averaged over about 0.1 eV, so beside a steep edge they take in its tail.", "The rest of the states lies in shells that aren't named, such as most elements' outer s, or in no orbital, as between the atoms. Most metals' empty p shells aren't projected on, so their neighbours' counts and shares take in part of that weight.", "The remaining notes are on the crystal's structure and ground state.", "Without a U, r²SCAN can turn an insulating oxide or halide with moments into a metal.", "r²SCAN can give a metal moments that are too large, or that the real one lacks, and can choose the wrong order."], "caution": "The crystal's structure or ground state is in some doubt; see the notes after the results.", "structure": {"cell": {"a": 10.194, "b": 2.859, "c": 5.404}, "sites": [["Fe", "4c", 0.1963, 0, 0], ["Ge", "2a", 0, 0, 0.3315], ["Ge", "2b", 0.5, 0, 0.7006], ["O", "4c", 0.2894, 0, 0.6921]], "relaxed_in": "r²SCAN", "starting_structure": "a calculated one from the Alexandria database"}, "values": {"filled_shells": {"Fe 3d": {"electrons_per_atom": 6.3, "centre_eV": -4.16, "lower_mark_eV": -6.8, "upper_mark_eV": -1.3}, "Ge 4s": {"electrons_per_atom": 1.6, "centre_eV": -8.12, "lower_mark_eV": -11.6, "upper_mark_eV": -2.0}, "Ge 4p": {"electrons_per_atom": 2.4, "centre_eV": -4.15, "lower_mark_eV": -8.9, "upper_mark_eV": -1.0}, "O 2p": {"electrons_per_atom": 5.0, "centre_eV": -5.53, "lower_mark_eV": -7.6, "upper_mark_eV": -2.3}}, "states_at_the_fermi_level_per_eV_per_atom": 0.27, "mean_states_per_eV_per_atom_in_ranges_from_the_fermi_level": {"−1.5 to 0 eV": 0.34, "−0.3 to 0 eV": 0.15, "0 to 0.3 eV": 0.53, "0 to 1.5 eV": 0.77}, "shares_at_the_fermi_level_percent": {"Fe 3d": 54, "Ge 4p": 25, "O 2p": 9, "Ge 4s": 6, "the rest": 6}, "states_at_the_fermi_level_per_eV_per_atom_of_its_element": {"Fe 3d": 0.45, "Ge 4s": 0.054, "Ge 4p": 0.2, "O 2p": 0.074}}, "ground_state": {"method": "r²SCAN", "program": "our DFT code", "energy_above_hull_meV_per_atom": 300, "magnetic_order": "antiferromagnetic"}, "notes_on_the_results": {"notes": ["Within 1.5 eV of the Fermi level the density of states, per eV and atom and averaged over about 0.1 eV, is highest (1.18) at +0.75 eV. It stays above half of that from +0.23 to +1.03 eV. Within 1.5 eV of the Fermi level it is lowest (0.13) at −0.25 eV.", "The remaining notes are on the crystal's structure and ground state.", "Against the structure on which the magnetic orders were first compared, the lowest one's relaxation strains the crystal by up to 3.9% and shifts atoms by up to 0.09 Å."]}, "run_times": {"this_property": ["Our DFT code, r²SCAN single point with density of states (12 atoms, 336 k-points, 1,932-point k-mesh for the density of states, spin-polarised): 1.8 min on 16 vCPUs (AMD EPYC)."]}}